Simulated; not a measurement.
{"formula": "MgZrPd2Bi2", "space_group": "I-42d", "property": "lattice thermal conductivity", "of": {"temperature_K": 600}, "method": {"name": "the phonons' Boltzmann equation with three-phonon, four-phonon and isotope scattering but none by electrons, and wave-like tunnelling between branches, on forces from r²SCAN", "program": "The DFT code, phono3py 4.13 and FourPhonon 1.3, with our own scripts for the force constants", "known_error": "In our test of r²SCAN near 300 K on 44 crystals that are bonded in three dimensions, it lay typically 13% above single crystals' measured values and 50% above polycrystals', and one in ten was off by a factor of 2. None of those was a metal or a magnet, or held hydrogen."}, "notes": ["The crystal is taken as perfectly ordered, and any mixing of its elements on one kind of site, as in a solid solution, would usually lower the conductivity, and greatly if their masses differ widely.", "The conductivity is a mean over directions, for the perfect lattice as it is at 0 K, whether or not that survives to this temperature.", "The force constants were fitted to the forces in 118 randomly displaced supercells, without the long-range forces of Born charges, which need a gap.", "In r²SCAN the crystal has no gap, or one of under 0.1 eV. Heat that electrons carry, which is most of a good metal's, is left out, and so is their scattering of phonons. In our test, InAs, InSb and black phosphorus, whose calculated gaps are under 0.1 eV, came within 13% of their measured conductivities. Cu, TiC and θ-TaN came within 15% of the lattice's part in published calculations that have that scattering, but W was 4 times as high. Al was about 2 to 3.5 times as high as published even without it. TiN, HfN, TaC and NbC, which were checked for their high values, were 4 to 9 times as high as published lattice parts.", "The strongest bonds set the cubic forces' share, which says little of a loosely held atom.", "The carriers' medians are weighted by the heat that each mode carries, and that of the free path needn't be the product of the other two. These medians follow whichever modes still carry the heat, so more scattering can raise them.", "Branches are counted from the lowest at each wavevector.", "The phonons' mesh has 810 wavevectors, and a listed mode's share of the heat is that of all its equivalent wavevectors together. The modes nearest Γ also stand for the longer waves that the mesh misses, so their shares, and those of the lowest frequencies, depend on the mesh.", "Tunnelling between branches is in the conductivity, and is left out of the shares of the heat and of the medians.", "The heat capacity and the diffusivity too are the vibrations' alone.", "The supercells' electrons are smeared by 0.2 eV, which weakens any anomaly that comes from the Fermi surface.", "Wavevectors q are in the reciprocal axes of the conventional cell.", "The vibrations are calculated without spin–orbit coupling, which can shift them with such heavy atoms."], "caution": "The crystal's structure or ground state is in some doubt; see the notes after the results.", "values": {"conductivity_W_per_m_K": 2.3, "conductivity_by_axis_W_per_m_K": {"a": 2.4, "b": 2.4, "c": 2.3}, "isotopically_pure_conductivity_W_per_m_K": 2.3, "conductivity_in_100_nm_grains_W_per_m_K": 1.6, "conductivity_by_axis_within_one_100_nm_grain_W_per_m_K": {"a": 1.6, "b": 1.6, "c": 1.6}, "frequency_below_which_heat_is_carried_in_100_nm_grains_cm-1": {"50%": 42, "90%": 79}, "percent_of_heat_by_the_lowest_three_branches_in_100_nm_grains": 78, "lattice_thermal_diffusivity_mm2_per_s": 1.3, "isochoric_heat_capacity_MJ_per_m3_K": 1.81, "heat_carriers": {"median_free_path_nm": 37, "median_speed_km_per_s": 1.9, "median_lifetime_ps": 16, "percent_of_heat_capacity_that_carries_half_the_heat": 0.78}, "frequency_below_which_heat_is_carried_cm-1": {"50%": 37, "90%": 71}, "percent_of_heat_by_frequency_cm-1": {"0 to 20": 17, "20 to 30": 17, "30 to 40": 24, "40 to 50": 18, "50 to 60": 7, "60 to 70": 6, "70 to 80": 4, "80 to 90": 3, "over 90": 3}, "percent_of_heat_by_branch": {"1": 27, "2": 28, "3": 29, "4": 2, "5": 2, "6": 2, "7 to 36": 10}, "modes_that_carry_the_most_heat": [{"branch": 3, "at": "q = (1/9, 0, 0)", "equivalent_wavevectors": 4, "frequency_cm-1": 22, "speed_km_per_s": 3.8, "lifetime_ps": 58, "percent_of_heat": 5.5}, {"branch": 3, "at": "q = (1/9, 0, 1/5)", "equivalent_wavevectors": 8, "frequency_cm-1": 30, "speed_km_per_s": 3.8, "lifetime_ps": 30, "percent_of_heat": 4.7}, {"branch": 3, "at": "q = (1/9, 1/9, 1/5)", "equivalent_wavevectors": 8, "frequency_cm-1": 38, "speed_km_per_s": 3.8, "lifetime_ps": 28, "percent_of_heat": 3.9}, {"branch": 2, "at": "q = (1/9, 0, 1/5)", "equivalent_wavevectors": 8, "frequency_cm-1": 16, "speed_km_per_s": 2.1, "lifetime_ps": 65, "percent_of_heat": 3.0}, {"branch": 2, "at": "q = (1/9, 0, 0)", "equivalent_wavevectors": 4, "frequency_cm-1": 13, "speed_km_per_s": 2.1, "lifetime_ps": 82, "percent_of_heat": 2.5}, {"branch": 1, "at": "q = (1/9, 0, 0)", "equivalent_wavevectors": 4, "frequency_cm-1": 12, "speed_km_per_s": 2.0, "lifetime_ps": 76, "percent_of_heat": 2.1}, {"branch": 3, "at": "q = (1/9, 1/9, 0)", "equivalent_wavevectors": 4, "frequency_cm-1": 32, "speed_km_per_s": 3.8, "lifetime_ps": 25, "percent_of_heat": 1.9}, {"branch": 3, "at": "q = (1/9, 0, 2/5)", "equivalent_wavevectors": 8, "frequency_cm-1": 45, "speed_km_per_s": 3.5, "lifetime_ps": 16, "percent_of_heat": 1.6}], "heat_capacity_weighted_anharmonic_linewidth_percent_of_frequency": 2.4, "cubic_forces_at_classical_thermal_displacements_percent_of_harmonic": 24, "four_phonon_percent_of_heat_carrying_phonons_scattering": 11, "tunnelling_percent_of_conductivity": 6}, "structure": {"cell": {"a": 6.465, "c": 12.996}, "sites": [["Mg", "4a", 0, 0, 0], ["Zr", "4b", 0, 0, 0.5], ["Pd", "8d", 0.2623, 0.25, 0.125], ["Bi", "8c", 0, 0, 0.2454]], "relaxed_in": "r²SCAN", "starting_structure": "a calculated one from the Open Quantum Materials Database"}, "ground_state": {"method": "r²SCAN", "program": "dft", "energy_above_hull_meV_per_atom": 0, "magnetic_order": "none"}, "notes_on_the_results": {"notes": ["The conductivity would be 13% higher without four-phonon scattering, and unchanged in the relaxation-time approximation.", "Our own correction for the longest sound waves, which phono3py's mesh samples poorly, gives 12% of the conductivity.", "The grains' walls are taken to scatter every phonon. The conductivity in grains includes 0.14 W/(m K) of tunnelling, which was calculated again with the walls' scattering added to the modes' widths. The values by axis within one grain include tunnelling.", "Tunnelling isn't calculated again for the mean values without four-phonon scattering and with one isotope of each element, but is held at 0.14 W/(m K).", "By the fitted force constants, the lowest optical mode at Γ is 68 cm⁻¹, moving the atoms mostly perpendicular to c, with 76% of its kinetic energy on Bi and 21% on Pd; and the lowest mode of the waves that double the cell, at the zone-boundary point q = (0, 0, 1), is 45 cm⁻¹, moving the atoms mostly perpendicular to c, with 62% of its kinetic energy on Bi and 28% on Pd. A mode can be low because its atoms are heavy, so these shares needn't show which atom is held most loosely.", "A separate calculation of its harmonic spectrum, by frozen waves, found no imaginary mode at its own wavevectors.", "The remaining notes are on the crystal's structure and ground state.", "The ground state's bands, in r²SCAN, touch or overlap only slightly, and that functional can close a real gap."]}, "run_times": {"this_property": ["Drawing of randomly displaced supercells: 2 s on 4 vCPUs (AMD EPYC).", "r²SCAN single point, 122 runs: from 13 s (36 atoms, 16 k-points) to 87 s (60 atoms, 60 k-points) on 16 vCPUs, summing to 62 min.", "phono3py and FourPhonon, phonon Boltzmann transport with three-phonon scattering and randomly sampled four-phonon processes, after a fit of force constants to given forces (12 atoms, 810 three-phonon q-points): 4.4 min on 16 vCPUs (Intel Xeon).", "Together these used 18 vCPU-hours."]}}